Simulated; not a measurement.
{"formula": "Cs2TcICl5", "space_group": "I4mm", "property": "magnetic ordering temperature, exchange couplings and magnons", "method": {"name": "r²SCAN+rVV10 fit to collinear orders' energies, with a classical Monte Carlo", "program": "The DFT code and UppASD 6.0.2", "known_error": "On insulators in our tests, it came within a quarter of the measured ordering temperature for 8 of 17, and was mostly too high."}, "notes": ["The couplings are from the energies of collinear orders, with the relaxed crystal held. 10 runs were made, in cells of up to 36 atoms. The k-meshes have 9 to 32 points.", "The magnons are from linear spin-wave theory without anisotropy.", "The Curie–Weiss temperature is much rougher than an ordering temperature, and can have the wrong sign where couplings compete.", "A coupling's neighbours are the number of such pairs that an atom of its first site has, on average.", "With the same couplings, quantum spins S would have mean-field and Curie–Weiss temperatures (S + 1)/S times as large as these classical ones.", "The values leave out spin–orbit coupling.", "The remaining notes are on the crystal's structure and ground state.", "Without a U, the gap in r²SCAN+rVV10 of a compound with moments on an open d shell can be several times too narrow.", "With spin–orbit coupling a gap in r²SCAN+rVV10 is usually too narrow, so it needn't be nearer the real one than the gap without.", "r²SCAN+rVV10 can choose the wrong magnetic order, or give one to a crystal that really has none."], "structure": {"cell": {"a": 7.563, "c": 9.93}, "sites": [["Cs", "4b", 0, 0.5, 0], ["Tc", "2a", 0, 0, 0.2494], ["I", "2a", 0, 0, 0.9758], ["Cl", "2a", 0, 0, 0.4894], ["Cl", "8c", 0.2216, 0.2216, 0.2481]], "relaxed_in": "r²SCAN+rVV10", "starting_structure": "a calculated one from the Alexandria database"}, "values": {"neel_temperature_K": 22, "mean_field_temperature_K": 30, "curie_weiss_temperature_K": -38, "model_keeps_the_order": true, "magnon_bandwidth_meV": 5.8, "fastest_magnon_speed_km_per_s": 4.4, "slowest_magnon_speed_km_per_s": 2.9, "mean_spins_with_what_they_induce_μB": {"Tc": 3.0}, "chief_couplings": [{"pair": "Tc–Tc", "distance_Å": 7.3, "neighbours": 8, "spins": "opposed", "J_meV": -1.1}, {"pair": "Tc–Tc", "distance_Å": 7.56, "neighbours": 4, "spins": "parallel", "J_meV": -0.27}]}, "ground_state": {"method": "r²SCAN+rVV10", "program": "dft", "energy_above_hull_meV_per_atom": 18, "magnetic_order": "antiferromagnetic"}, "notes_on_the_results": {"notes": ["They are fitted to E = −Σ J e·e over pairs of unit vectors, so a positive J favours parallel spins. There are 2 couplings, out to 7.6 Å, which take in those of longer bonds. The fit misses the energies by 0.02 meV per spin, where those energies span 8.8 meV per spin.", "All of one atom's couplings add up to: Tc +7.67 meV. In such a sum each counts as positive where it favours this order. In the model, parallel spins lie 8.8 meV per spin above this order, with the structure held.", "In the model this order is stable against every small turn, so no spiral, canting or other order lies lower."]}, "run_times": {"this_property": ["r²SCAN+rVV10 single point, 2 runs (18 atoms, 3×3×3 k-mesh, spin-polarised): 29 to 33 s each on 4 vCPUs (Intel Xeon).", "r²SCAN+rVV10 single point, 8 runs (spin-polarised): from 11 s (18 atoms, 32 k-points) to 36 s (36 atoms, 12 k-points) on 16 vCPUs (Intel Xeon), summing to 2.6 min.", "UppASD, classical Heisenberg Monte Carlo temperature scan with the model's ground state and spin waves (2 spins and 12 couplings per cell, supercells of some thousands of spins): 26 s on 16 vCPUs (AMD EPYC).", "Together these used 53 vCPU-minutes."]}}